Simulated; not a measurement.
{"formula": "Y2Ni3RuGe4", "space_group": "P-4m2", "property": "optical response and colour of a metal", "method": {"name": "r²SCAN", "program": "dft", "known_error": "In our tests on 21 metals, its reflectance near 633 nm missed the measured one by 4 percentage points in the median, but by 19 to 28 in copper, TiN and AuAl₂, and in an earlier test by 38 in VN."}, "notes": ["The spectrum is that of independent particles, without local fields or spin–orbit coupling. The free electrons' damping isn't calculated, but taken as 0.1 eV. The transitions between bands are smeared by 0.1 eV, and their lifetimes, which would smooth peaks and dips, are left out.", "A reflectance is a flat surface's at normal incidence, and the colour is that of its mirror reflection in daylight. They and ε are means over polarisations. The film is free-standing and has that mean ε, and the sunlight is AM1.5G. The sphere is far smaller than the wavelength, and a value for a range is a mean over photon energy.", "The lowest plasmon is taken as the first energy at which ε₁ rises through zero with an ε₂ under 2, or under 5 if that zero is sharp. The strongest peak of energy loss can lie far higher. Over 8 eV ε₁ often grazes zero, so the plasmon can be many eV wide, and another zero could have counted. Its energy hasn't been tested against measurement."], "structure": {"cell": {"a": 4.046, "c": 9.831}, "sites": [["Y", "2g", 0, 0.5, 0.258], ["Ni", "1a", 0, 0, 0], ["Ni", "2g", 0, 0.5, 0.6249], ["Ru", "1b", 0.5, 0.5, 0], ["Ge", "1c", 0.5, 0.5, 0.5], ["Ge", "1d", 0, 0, 0.5], ["Ge", "2g", 0, 0.5, 0.8634]], "relaxed_in": "r²SCAN", "starting_structure": "a calculated one from the Alexandria database"}, "values": {"unscreened_plasma_energy_of_free_electrons_eV": 3.86, "least_unscreened_plasma_energy_over_polarisations_eV": 2.05, "polarisation_of_plasmon_and_onset": "across c", "lowest_plasmon_eV": 16.87, "interband_onset_eV": null, "reflectance_percent": {"450 nm": 46, "550 nm": 51, "633 nm": 49, "650 nm": 52}, "permittivity_at_633_nm": {"ε1": -1.0, "ε2": 14}, "interband_ε2": {"0.5 eV": 52, "0.75 eV": 51, "1 eV": 34, "1.25 eV": 28, "1.5 eV": 24, "2 eV": 14, "3 eV": 11, "5 eV": 9.7}, "plasmonic_quality_−ε1/ε2_at_633_nm": 0.07, "colour_CIELAB": {"L*": 76, "a*": -2, "b*": 4, "C*": 4}, "sunlight_absorbed_by_an_opaque_piece_percent": 43, "daylight_through_a_10_nm_film_percent": 29, "width_of_hyperbolic_range_eV": 0.0, "absorption_of_a_small_sphere_in_water_um2_per_um3": {"400 to 700 nm": 19, "700 to 1350 nm": 5.6}, "mean_interband_ε2_from_800_to_2500_nm": 37}, "ground_state": {"method": "r²SCAN", "program": "dft", "energy_above_hull_meV_per_atom": 0, "magnetic_order": "none"}, "notes_on_the_results": {"notes": ["The free electrons' plasma energy is 3.86 eV (4.5 across c and 2.0 along c). The plasmon is given for light polarised across c, where the crystal conducts best. That polarisation's ε₁ first rises through zero at 3.10 eV, but with an ε₂ of 10 that is too damped to count as a plasmon. The lowest zero that is sharp, or has little loss, is the plasmon at 16.87 eV.", "For light polarised across c, the ε₂ of the transitions between bands is already over 1 at 0.3 eV, the lowest energy that is looked at, so no onset is given. A clear window, in which it stays under 1 just above the plasmon, is looked for only where the plasmon lies under 5 eV.", "At 633 nm, by axis, ε is −1.9 + 16i across c and 0.78 + 12i along c. Depending on the polarisation, it reflects 52% across c and 43% along c, a contrast of 9 points.", "The absorption of a small sphere of it in water has no strong, clear peak between 0.5 and 5 eV, but rises to 47 μm² per μm³ by 5 eV. The sphere's plasmon needs ε₁ near −3.5 and a small ε₂.", "From 4.39 eV to 5.16 eV, ε₁ is negative for one polarisation and positive for another, and that is the widest of several such stretches. But to count as hyperbolic it has to be larger in size than ε₂ in both, and no such range is 0.05 eV wide. Within that stretch it comes nearest at 4.64 eV, where ε is 1.9 + 9.9i across c and −1.0 + 9.9i along c."]}, "run_times": {"this_property": ["r²SCAN single point with independent-particle optics (10 atoms, 384 k-points, 192-point k-mesh for the optics, 155 bands, k·p interpolation between the k-points): 1.9 min on 4 vCPUs (AMD EPYC)."]}}